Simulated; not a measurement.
{"material": "VPt₂ on InGaP₂(110)", "family": "metallic compounds on III–V and II–VI semiconductors", "design": {"semiconductor": "InGaP2", "face": "(110)", "contact": "VPt2"}, "name": "VPt₂ on InGaP₂(110)", "semiconductor": "InGaP2", "semiconductor_face": "(110)", "contact": "VPt2", "contact_structure": "relaxed from COD 1538092", "contact_space_group": "Immm", "spin": "none, so any magnetic order is left out", "terminating_element": null, "segregated_element": null, "method": "Periodic cells of alternating semiconductor and contact, each with two interfaces and its own orientation of the contact, which takes the strain. The learned potential PET-MAD chose each cell's endings and arrangement. Our DFT code then relaxed all but the semiconductor's middle in r²SCAN (PAW, 480 eV). A barrier joins r²SCAN's Fermi level to the bulk's HSE06 band edges through the electrostatic potential in that middle, with spin–orbit coupling in the valence edge. It and the interface energy are means of the cell's two interfaces. The interface energy is against the bulk semiconductor and the strained contact, whose strain energy is the learned potential's, at the chemical potentials given, which are in the middle of any range that is left free, and against the pure element for any added atoms. That with no reservoir has each cell at the potentials that favour it least, of those that the two crystals allow with the difference between the two mixed elements held as given. A relaxation has settled once its forces are under 0.12 eV/Å and the next step promises under 0.03 eV, or once they are under 0.35 eV/Å and two steps have gained under 0.03 eV.", "check_against_measurements": {"summary": "This method failed its comparison with measurements on such contacts. Against 47 published barriers of cleanly laid contacts on III–V crystals, nearly all pure metals and two on an antimony-covered face, it was 0.30 eV off (root mean square), and 0.19 eV too low on average. The difference between two contacts on one crystal was 0.22 eV off, which is worse than the 0.17 eV of predicting none, though the difference between two semiconductors under one metal did beat that. These compounds, the ordered alloys and interface energies are unchecked. So these values are this method's, and aren't known to be a real contact's.", "properties": {}}, "notes": ["every interface is clean and at 0 K; the search lets the outer 3 to 4 Å of each crystal mix, which for a reactive metal can take up most or all of the contact, as that may be only 11 Å thick", "the search is short and can miss the lowest arrangement, and the barriers have no image lowering or band bending", "the k-mesh is shifted to leave out the zone's centre, so states at a band's very edge aren't sampled; a negative barrier means that the Fermi level lies in the band, and its size is rough", "VASP supplied the band edges' small steps from the k-mesh to the true extrema, and the spin–orbit shift", "the two mixed elements' chemical potentials differ as the energies of formation of InP and GaP do, or as nearly as the contact allows", "InGaP₂ is an ordered crystal, which stands for the alloy with equal parts"], "caution": "Some of these results are doubtful; see the notes after them.", "electron_barrier_eV": 0.93, "hole_barrier_eV": 0.8, "hse06_band_gap_eV": 1.73, "interface_energy_J_per_m2": 0.67, "interface_energy_with_no_reservoir_J_per_m2": 1.23, "values_are": "means over the cells", "cells_without_a_result": 0, "barrier_standard_error_eV": 0.07, "barrier_standard_error_is": "from the 0.14 eV by which such a contact's cells usually scatter", "chemical_potentials_against_the_elements_eV": {"In": -0.35, "Ga": -0.64, "P": -0.35, "V": -0.9, "Pt": -0.45}, "cells": [{"contact_face": "(001)", "contact_strains_percent": [0.4, -1.9], "area_angstrom2": 91.5, "formula": "Ga24In29P53Pt69V27", "electron_barrier_eV": 0.93, "hole_barrier_eV": 0.8, "interface_energy_J_per_m2": 0.67, "rough_electron_barriers_at_the_semiconductors_upper_and_lower_faces_from_the_field_in_its_middle_eV": [1.0, 0.86], "k_mesh": [4, 2, 1], "largest_force_eV_per_angstrom": 0.119, "relaxation_settled": true, "thickest_mixed_layer_angstrom": 2.1, "contact_atoms": 96, "contact_atoms_over_3.6_angstrom_from_the_semiconductors": 57, "structure_from_the_learned_potential": {"lattice_angstrom": [[8.004, 0.0, 0.0], [0.0, 11.427, 0.0], [-1.737, 2.02, 41.641]], "species": ["V", "V", "V", "V", "V", "V", "V", "V", "V", "Pt", "Pt", "Pt", "Pt", "Pt", "Pt", "Pt", "Pt", "Pt", "In", "Pt", "Pt", "Pt", "Pt", "In", "In", "Pt", "In", "In", "Pt", "Pt", "P", "P", "Pt", "P", "P", "P", "P", "P", "P", "Ga", "Ga", "Ga", "Ga", "In", "In", "In", "In", "P", "P", "P", "P", "Ga", "P", "Ga", "P", "Ga", "P", "Ga", "P", "P", "In", "P", "In", "P", "In", "P", "In", "Ga", "P", "Ga", "P", "Ga", "P", "Ga", "P", "P", "In", "P", "In", "P", "In", "P", "In", "Ga", "P", "Ga", "P", "Ga", "P", "Ga", "P", "P", "In", "P", "In", "P", "In", "P", "In", "Ga", "P", "Ga", "P", "Ga", "P", "Ga", "P", "P", "P", "P", "P", "In", "In", "In", "In", "Ga", "Ga", "Ga", "P", "Ga", "P", "P", "P", "P", "P", "Pt", "P", "P", "Pt", "Pt", "In", "P", "In", "In", "Pt", "In", "Pt", "Pt", "Pt", "Pt", "Pt", "Pt", "Pt", "Pt", "Pt", "Pt", "Pt", "Pt", "V", "V", "V", "V", "V", "V", "V", "V", "V", "Pt", "Pt", "Pt", "Pt", "Pt", "Pt", "Pt", "Pt", "Pt", "Pt", "Pt", "Pt", "Pt", "Pt", "Pt", "Pt", "Pt", "Pt", "V", "V", "V", "V", "V", "V", "V", "V", "V", "Pt", "Pt", "Pt", "Pt", "Pt", "Pt", "Pt", "Pt", "Pt", "Pt", "Pt", "Pt", "Pt", "Pt", "Pt", "Pt", "Pt", "Pt"], "cartesian_positions_angstrom": [[2.008, 7.088, -16.794], [4.676, 7.064, -16.761], [7.347, 7.063, -16.76], [2.013, 10.889, -16.717], [2.012, 3.263, -16.626], [7.331, 10.869, -16.579], [4.69, 10.868, -16.577], [7.357, 3.285, -16.55], [4.666, 3.288, -16.55], [3.327, 5.288, -15.361], [0.69, 5.283, -15.362], [0.674, 8.9, -15.339], [3.334, 8.898, -15.336], [6.008, 1.363, -15.191], [0.665, 1.353, -15.179], [3.346, 1.356, -15.178], [6.007, 8.775, -15.22], [6.011, 5.292, -15.19], [2.006, 10.737, -13.706], [7.558, 3.336, -13.62], [4.667, 10.795, -13.601], [4.462, 3.338, -13.617], [7.35, 10.795, -13.604], [7.722, 7.183, -13.508], [4.296, 7.183, -13.506], [2.006, 5.608, -13.049], [2.007, 2.389, -12.827], [6.011, 1.503, -12.44], [2.006, 8.35, -12.094], [6.008, 5.432, -12.245], [0.229, 4.692, -11.921], [3.782, 4.694, -11.919], [6.01, 8.722, -11.847], [3.908, 9.729, -11.707], [0.108, 9.731, -11.709], [2.006, 1.328, -10.29], [6.011, 7.058, -10.214], [2.01, 7.183, -10.074], [6.009, 1.113, -9.983], [3.924, 11.336, -9.936], [0.088, 11.337, -9.936], [0.069, 5.808, -9.809], [3.948, 5.806, -9.808], [2.004, 2.775, -8.14], [6.007, 2.812, -8.074], [6.008, 8.563, -8.051], [2.006, 8.585, -7.978], [0.007, 4.366, -7.964], [4.002, 4.365, -7.963], [3.994, 10.102, -7.935], [0.018, 10.101, -7.935], [8.004, 0.0, -6.003], [6.003, 7.021, -6.003], [8.004, 5.714, -6.003], [6.003, 1.308, -6.003], [4.002, 0.0, -6.003], [2.001, 7.021, -6.003], [4.002, 5.714, -6.003], [2.001, 1.308, -6.003], [8.004, 10.119, -4.002], [6.003, 8.57, -4.002], [8.004, 4.406, -4.002], [6.003, 2.857, -4.002], [4.002, 10.119, -4.002], [2.001, 8.57, -4.002], [4.002, 4.406, -4.002], [2.001, 2.857, -4.002], [8.004, 0.0, -2.001], [6.003, 7.021, -2.001], [8.004, 5.714, -2.001], [6.003, 1.308, -2.001], [4.002, 0.0, -2.001], [2.001, 7.021, -2.001], [4.002, 5.714, -2.001], [2.001, 1.308, -2.001], [8.004, 10.119, 0.0], [6.003, 8.57, 0.0], [8.004, 4.406, 0.0], [6.003, 2.857, 0.0], [4.002, 10.119, 0.0], [2.001, 8.57, 0.0], [4.002, 4.406, 0.0], [2.001, 2.857, 0.0], [8.004, 0.0, 2.001], [6.003, 7.021, 2.001], [8.004, 5.714, 2.001], [6.003, 1.308, 2.001], [4.002, 0.0, 2.001], [2.001, 7.021, 2.001], [4.002, 5.714, 2.001], [2.001, 1.308, 2.001], [8.004, 10.119, 4.002], [6.003, 8.57, 4.002], [8.004, 4.406, 4.002], [6.003, 2.857, 4.002], [4.002, 10.119, 4.002], [2.001, 8.57, 4.002], [4.002, 4.406, 4.002], [2.001, 2.857, 4.002], [8.004, 0.0, 6.003], [6.003, 7.021, 6.003], [8.004, 5.714, 6.003], [6.003, 1.308, 6.003], [4.002, 0.0, 6.003], [2.001, 7.021, 6.003], [4.002, 5.714, 6.003], [2.001, 1.308, 6.003], [7.966, 4.286, 7.854], [4.066, 4.34, 7.89], [0.009, 10.165, 8.019], [3.967, 10.148, 8.022], [2.022, 2.89, 7.973], [6.002, 8.602, 8.03], [5.984, 2.712, 8.12], [1.995, 8.515, 8.158], [0.025, 5.511, 9.829], [4.092, 5.584, 9.868], [7.955, 11.612, 9.938], [6.11, 6.933, 9.93], [3.749, 11.495, 9.998], [2.046, 6.791, 10.145], [1.9, 1.604, 10.136], [5.852, 1.315, 10.341], [2.731, 9.868, 11.529], [0.577, 10.023, 11.583], [7.124, 8.111, 11.627], [7.871, 3.962, 11.691], [3.988, 4.056, 11.736], [1.898, 2.894, 12.068], [5.893, 2.733, 12.194], [2.599, 6.662, 12.733], [6.677, 6.441, 13.065], [3.66, 1.311, 13.369], [0.034, 1.309, 13.391], [4.886, 5.139, 13.541], [5.624, 9.335, 13.558], [0.453, 5.115, 13.587], [3.024, 9.207, 13.655], [0.305, 9.302, 13.765], [1.608, 3.145, 15.144], [1.629, 11.245, 15.222], [6.887, 3.268, 15.16], [6.932, 7.226, 15.196], [4.258, 7.243, 15.218], [1.596, 7.191, 15.21], [6.947, 11.139, 15.304], [4.294, 11.082, 15.319], [4.252, 3.24, 15.316], [0.315, 5.228, 16.512], [0.309, 9.155, 16.579], [2.918, 9.126, 16.577], [2.94, 5.254, 16.525], [5.572, 5.274, 16.571], [5.614, 1.485, 16.744], [0.249, 1.516, 16.718], [5.614, 9.092, 16.698], [2.972, 1.465, 16.77], [6.944, 3.438, 17.914], [6.949, 10.983, 17.99], [6.956, 7.166, 17.873], [4.275, 3.423, 17.986], [4.277, 10.969, 17.996], [4.271, 7.177, 17.897], [1.608, 3.418, 17.901], [1.606, 10.987, 17.961], [1.604, 7.183, 17.884], [5.612, 1.493, 19.46], [5.613, 9.053, 19.463], [5.613, 5.321, 19.461], [2.94, 1.491, 19.464], [2.939, 9.064, 19.473], [2.936, 5.312, 19.456], [0.275, 1.508, 19.45], [0.276, 9.06, 19.465], [0.277, 5.305, 19.462], [4.278, 11.004, 20.824], [4.272, 7.18, 20.817], [4.277, 3.397, 20.804], [1.609, 11.008, 20.803], [1.607, 7.178, 20.811], [1.614, 3.393, 20.805], [6.943, 11.007, 20.809], [6.95, 7.177, 20.821], [6.938, 3.396, 20.796], [5.605, 1.522, 22.156], [5.603, 9.087, 22.164], [5.604, 5.254, 22.154], [2.945, 1.521, 22.157], [2.948, 9.088, 22.168], [2.945, 5.255, 22.152], [0.273, 1.526, 22.15], [0.274, 9.093, 22.154], [0.273, 5.24, 22.161], [4.275, 11.041, 23.685], [4.274, 7.142, 23.709], [4.274, 3.394, 23.758], [1.612, 11.035, 23.624], [1.611, 7.149, 23.625], [1.615, 3.39, 23.747], [6.936, 11.036, 23.622], [6.937, 7.15, 23.623], [6.933, 3.39, 23.749]]}, "structure_relaxed_in_r2scan": {"lattice_angstrom": [[8.004, 0.0, 0.0], [0.0, 11.427, 0.0], [-1.714, 2.054, 41.72]], "species": ["V", "V", "V", "V", "V", "V", "V", "V", "V", "Pt", "Pt", "Pt", "Pt", "Pt", "Pt", "Pt", "Pt", "Pt", "In", "Pt", "Pt", "Pt", "Pt", "In", "In", "Pt", "In", "In", "Pt", "Pt", "P", "P", "Pt", "P", "P", "P", "P", "P", "P", "Ga", "Ga", "Ga", "Ga", "In", "In", "In", "In", "P", "P", "P", "P", "Ga", "P", "Ga", "P", "Ga", "P", "Ga", "P", "P", "In", "P", "In", "P", "In", "P", "In", "Ga", "P", "Ga", "P", "Ga", "P", "Ga", "P", "P", "In", "P", "In", "P", "In", "P", "In", "Ga", "P", "Ga", "P", "Ga", "P", "Ga", "P", "P", "In", "P", "In", "P", "In", "P", "In", "Ga", "P", "Ga", "P", "Ga", "P", "Ga", "P", "P", "P", "P", "P", "In", "In", "In", "In", "Ga", "Ga", "Ga", "P", "Ga", "P", "P", "P", "P", "P", "Pt", "P", "P", "Pt", "Pt", "In", "P", "In", "In", "Pt", "In", "Pt", "Pt", "Pt", "Pt", "Pt", "Pt", "Pt", "Pt", "Pt", "Pt", "Pt", "Pt", "V", "V", "V", "V", "V", "V", "V", "V", "V", "Pt", "Pt", "Pt", "Pt", "Pt", "Pt", "Pt", "Pt", "Pt", "Pt", "Pt", "Pt", "Pt", "Pt", "Pt", "Pt", "Pt", "Pt", "V", "V", "V", "V", "V", "V", "V", "V", "V", "Pt", "Pt", "Pt", "Pt", "Pt", "Pt", "Pt", "Pt", "Pt", "Pt", "Pt", "Pt", "Pt", "Pt", "Pt", "Pt", "Pt", "Pt"], "cartesian_positions_angstrom": [[2.003, 7.073, -16.874], [4.677, 7.034, -16.839], [7.333, 7.033, -16.838], [2.005, 10.866, -16.798], [2.007, 3.214, -16.648], [7.302, 10.85, -16.659], [4.708, 10.846, -16.653], [7.356, 3.256, -16.537], [4.654, 3.257, -16.533], [3.322, 5.293, -15.432], [0.686, 5.289, -15.435], [0.649, 8.877, -15.465], [3.357, 8.876, -15.464], [6.006, 1.282, -15.294], [0.664, 1.28, -15.252], [3.345, 1.282, -15.253], [6.006, 8.7, -15.302], [6.007, 5.329, -15.261], [2.004, 10.606, -13.777], [7.526, 3.335, -13.806], [4.69, 10.732, -13.711], [4.485, 3.337, -13.806], [7.324, 10.734, -13.708], [8.159, 7.208, -13.46], [3.849, 7.209, -13.457], [2.003, 5.031, -13.073], [2.003, 2.274, -12.936], [6.004, 1.507, -12.527], [2.004, 8.745, -11.691], [6.004, 5.709, -12.57], [0.041, 4.594, -11.935], [3.965, 4.595, -11.933], [6.005, 8.478, -11.982], [4.06, 9.801, -11.728], [-0.055, 9.799, -11.727], [2.003, 1.308, -10.326], [6.003, 7.05, -10.136], [2.0, 7.086, -10.029], [6.005, 1.207, -10.027], [3.971, 11.382, -9.93], [0.035, 11.381, -9.93], [0.032, 5.756, -9.847], [3.969, 5.757, -9.846], [2.001, 2.758, -8.154], [6.003, 2.839, -8.056], [6.004, 8.582, -8.037], [2.001, 8.558, -7.996], [0.017, 4.36, -7.961], [3.985, 4.36, -7.96], [3.983, 10.106, -7.949], [0.02, 10.106, -7.949], [8.004, 0.0, -6.003], [6.003, 7.021, -6.003], [8.004, 5.714, -6.003], [6.003, 1.308, -6.003], [4.002, 0.0, -6.003], [2.001, 7.021, -6.003], [4.002, 5.714, -6.003], [2.001, 1.308, -6.003], [8.004, 10.119, -4.002], [6.003, 8.57, -4.002], [8.004, 4.406, -4.002], [6.003, 2.857, -4.002], [4.002, 10.119, -4.002], [2.001, 8.57, -4.002], [4.002, 4.406, -4.002], [2.001, 2.857, -4.002], [8.004, 0.0, -2.001], [6.003, 7.021, -2.001], [8.004, 5.714, -2.001], [6.003, 1.308, -2.001], [4.002, 0.0, -2.001], [2.001, 7.021, -2.001], [4.002, 5.714, -2.001], [2.001, 1.308, -2.001], [8.004, 10.119, 0.0], [6.003, 8.57, 0.0], [8.004, 4.406, 0.0], [6.003, 2.857, 0.0], [4.002, 10.119, 0.0], [2.001, 8.57, 0.0], [4.002, 4.406, 0.0], [2.001, 2.857, 0.0], [8.004, 0.0, 2.001], [6.003, 7.021, 2.001], [8.004, 5.714, 2.001], [6.003, 1.308, 2.001], [4.002, 0.0, 2.001], [2.001, 7.021, 2.001], [4.002, 5.714, 2.001], [2.001, 1.308, 2.001], [8.004, 10.119, 4.002], [6.003, 8.57, 4.002], [8.004, 4.406, 4.002], [6.003, 2.857, 4.002], [4.002, 10.119, 4.002], [2.001, 8.57, 4.002], [4.002, 4.406, 4.002], [2.001, 2.857, 4.002], [8.004, 0.0, 6.003], [6.003, 7.021, 6.003], [8.004, 5.714, 6.003], [6.003, 1.308, 6.003], [4.002, 0.0, 6.003], [2.001, 7.021, 6.003], [4.002, 5.714, 6.003], [2.001, 1.308, 6.003], [7.964, 4.28, 7.854], [4.074, 4.341, 7.899], [0.017, 10.17, 8.031], [3.961, 10.153, 8.047], [2.027, 2.891, 7.965], [6.005, 8.62, 8.013], [5.983, 2.701, 8.123], [1.995, 8.514, 8.15], [0.042, 5.523, 9.81], [4.093, 5.615, 9.853], [7.96, 11.6, 9.97], [6.128, 6.951, 9.933], [3.766, 11.521, 10.023], [2.053, 6.809, 10.142], [1.897, 1.608, 10.118], [5.866, 1.312, 10.315], [2.773, 10.105, 11.754], [0.619, 10.089, 11.697], [7.137, 8.17, 11.615], [7.86, 3.986, 11.705], [4.008, 4.091, 11.728], [1.919, 2.998, 12.0], [5.9, 2.777, 12.152], [2.581, 6.676, 12.747], [6.689, 6.48, 13.065], [3.57, 1.415, 13.482], [0.034, 1.446, 13.47], [4.902, 5.153, 13.533], [5.654, 9.356, 13.571], [0.444, 5.126, 13.586], [3.065, 9.164, 13.793], [0.326, 9.231, 13.85], [1.616, 3.183, 15.212], [1.64, 11.327, 15.199], [6.902, 3.375, 15.211], [6.942, 7.145, 15.217], [4.278, 7.162, 15.273], [1.622, 7.122, 15.254], [6.973, 11.132, 15.286], [4.314, 11.086, 15.331], [4.269, 3.341, 15.356], [0.351, 5.228, 16.561], [0.319, 9.136, 16.518], [2.928, 9.141, 16.525], [2.934, 5.271, 16.597], [5.584, 5.288, 16.688], [5.628, 1.503, 16.729], [0.244, 1.524, 16.694], [5.624, 9.075, 16.686], [3.014, 1.47, 16.758], [6.957, 3.41, 17.968], [6.961, 10.976, 17.969], [6.974, 7.216, 17.894], [4.294, 3.397, 18.036], [4.291, 10.969, 17.999], [4.28, 7.226, 17.942], [1.626, 3.391, 17.949], [1.613, 10.957, 17.928], [1.622, 7.243, 17.922], [5.63, 1.453, 19.469], [5.633, 9.071, 19.476], [5.633, 5.34, 19.444], [2.951, 1.452, 19.469], [2.946, 9.106, 19.528], [2.948, 5.328, 19.438], [0.292, 1.47, 19.455], [0.295, 9.084, 19.51], [0.299, 5.33, 19.456], [4.295, 11.0, 20.868], [4.286, 7.19, 20.821], [4.29, 3.398, 20.776], [1.624, 11.014, 20.837], [1.625, 7.186, 20.828], [1.623, 3.392, 20.77], [6.951, 11.007, 20.835], [6.964, 7.18, 20.849], [6.959, 3.403, 20.755], [5.614, 1.557, 22.154], [5.618, 9.075, 22.179], [5.618, 5.249, 22.123], [2.967, 1.555, 22.156], [2.968, 9.069, 22.206], [2.964, 5.255, 22.116], [0.289, 1.558, 22.157], [0.29, 9.072, 22.185], [0.289, 5.243, 22.149], [4.294, 11.046, 23.679], [4.291, 7.093, 23.748], [4.291, 3.426, 23.755], [1.627, 11.046, 23.582], [1.632, 7.126, 23.642], [1.629, 3.416, 23.759], [6.956, 11.042, 23.579], [6.95, 7.135, 23.633], [6.954, 3.413, 23.762]]}}, {"contact_face": "(112)", "contact_strains_percent": [3.2, 0.2], "area_angstrom2": 91.5, "formula": "Ga28In29P56Pt54V23", "electron_barrier_eV": 1.02, "hole_barrier_eV": 0.72, "interface_energy_J_per_m2": 0.73, "k_mesh": [4, 4, 1], "largest_force_eV_per_angstrom": 0.101, "relaxation_settled": true, "thickest_mixed_layer_angstrom": 2.4, "contact_atoms": 77, "contact_atoms_over_3.6_angstrom_from_the_semiconductors": 36, "structure_from_the_learned_potential": {"lattice_angstrom": [[8.004, 5.714, 0.0], [-8.004, 5.714, 0.0], [0.113, -0.468, 40.647]], "species": ["V", "V", "V", "V", "Pt", "Pt", "Pt", "Pt", "Pt", "Pt", "Pt", "Pt", "V", "V", "V", "In", "P", "Pt", "Pt", "Pt", "P", "Pt", "P", "In", "In", "Pt", "P", "In", "Pt", "P", "P", "Ga", "P", "P", "Ga", "Ga", "Ga", "In", "In", "In", "In", "P", "P", "P", "P", "Ga", "P", "Ga", "P", "Ga", "P", "Ga", "P", "P", "In", "P", "In", "P", "In", "P", "In", "Ga", "P", "Ga", "P", "Ga", "P", "Ga", "P", "P", "In", "P", "In", "P", "In", "P", "In", "Ga", "P", "Ga", "P", "Ga", "P", "Ga", "P", "P", "In", "P", "In", "P", "In", "P", "In", "Ga", "P", "Ga", "P", "Ga", "P", "Ga", "P", "P", "P", "P", "P", "In", "In", "In", "In", "Ga", "Ga", "Ga", "Ga", "P", "P", "P", "P", "In", "P", "P", "P", "P", "In", "In", "In", "Pt", "In", "P", "Ga", "Ga", "Pt", "Ga", "P", "Pt", "P", "P", "Pt", "Ga", "Pt", "Pt", "Pt", "Pt", "V", "V", "V", "V", "Pt", "Pt", "Pt", "Pt", "Pt", "Pt", "Pt", "Pt", "V", "V", "V", "V", "Pt", "Pt", "Pt", "Pt", "Pt", "Pt", "Pt", "Pt", "V", "V", "V", "V", "Pt", "Pt", "Pt", "Pt", "Pt", "Pt", "Pt", "Pt", "V", "V", "V", "V", "Pt", "Pt", "Pt", "Pt", "Pt", "Pt", "Pt", "Pt"], "cartesian_positions_angstrom": [[-6.755, 5.22, -16.337], [-2.765, 8.189, -16.251], [-0.744, 3.823, -16.274], [3.241, 6.712, -16.206], [3.296, 9.4, -15.581], [1.347, 2.351, -15.562], [5.269, 5.057, -15.517], [-0.709, 6.535, -15.415], [5.367, 7.834, -14.937], [-4.423, 6.459, -14.969], [1.496, 5.055, -14.834], [-0.449, 9.236, -14.722], [1.663, 7.615, -14.38], [-2.608, 4.7, -14.215], [3.714, 3.433, -14.222], [7.428, 6.211, -14.188], [-2.392, 7.266, -13.989], [-0.49, 3.342, -13.722], [-6.185, 4.813, -13.582], [3.669, 6.171, -13.552], [-6.049, 7.194, -13.469], [-2.514, 8.384, -12.024], [-4.193, 4.525, -12.265], [-2.646, 2.333, -12.226], [0.965, 4.974, -12.2], [2.427, 8.299, -12.021], [4.033, 4.494, -11.967], [-0.071, 9.489, -11.882], [2.55, 2.724, -11.719], [-2.007, 7.063, -10.175], [2.087, 7.1, -10.078], [-4.028, 5.716, -10.076], [-6.056, 6.989, -10.033], [5.994, 6.98, -10.014], [0.029, 5.859, -9.879], [-0.014, 11.364, -9.967], [3.998, 5.688, -9.841], [-2.002, 8.513, -8.065], [1.982, 2.829, -8.046], [-2.007, 2.87, -8.034], [2.031, 8.608, -8.014], [-3.979, 4.437, -8.032], [0.007, 4.425, -7.999], [-0.018, 10.102, -7.954], [3.999, 4.346, -7.932], [-4.002, 5.714, -6.003], [2.001, 7.021, -6.003], [8.004, 5.714, -6.003], [-2.001, 7.021, -6.003], [0.0, 5.714, -6.003], [6.003, 7.021, -6.003], [4.002, 5.714, -6.003], [-6.003, 7.021, -6.003], [-4.002, 4.406, -4.002], [2.001, 8.57, -4.002], [0.0, 10.119, -4.002], [-2.001, 8.57, -4.002], [0.0, 4.406, -4.002], [-2.001, 2.857, -4.002], [4.002, 4.406, -4.002], [2.001, 2.857, -4.002], [-4.002, 5.714, -2.001], [2.001, 7.021, -2.001], [8.004, 5.714, -2.001], [-2.001, 7.021, -2.001], [0.0, 5.714, -2.001], [6.003, 7.021, -2.001], [4.002, 5.714, -2.001], [-6.003, 7.021, -2.001], [-4.002, 4.406, 0.0], [2.001, 8.57, 0.0], [0.0, 10.119, 0.0], [-2.001, 8.57, 0.0], [0.0, 4.406, 0.0], [-2.001, 2.857, 0.0], [4.002, 4.406, 0.0], [2.001, 2.857, 0.0], [-4.002, 5.714, 2.001], [2.001, 7.021, 2.001], [8.004, 5.714, 2.001], [-2.001, 7.021, 2.001], [0.0, 5.714, 2.001], [6.003, 7.021, 2.001], [4.002, 5.714, 2.001], [-6.003, 7.021, 2.001], [-4.002, 4.406, 4.002], [2.001, 8.57, 4.002], [0.0, 10.119, 4.002], [-2.001, 8.57, 4.002], [0.0, 4.406, 4.002], [-2.001, 2.857, 4.002], [4.002, 4.406, 4.002], [2.001, 2.857, 4.002], [-4.002, 5.714, 6.003], [2.001, 7.021, 6.003], [8.004, 5.714, 6.003], [-2.001, 7.021, 6.003], [0.0, 5.714, 6.003], [6.003, 7.021, 6.003], [4.002, 5.714, 6.003], [-6.003, 7.021, 6.003], [0.008, 4.392, 7.96], [-4.019, 4.409, 7.98], [0.028, 10.101, 7.981], [3.971, 4.385, 7.988], [-2.005, 8.597, 8.001], [-2.009, 2.862, 7.995], [2.018, 8.529, 8.054], [1.983, 2.811, 8.076], [-0.021, 5.724, 9.914], [-4.01, 5.766, 9.927], [0.021, 11.391, 9.974], [3.966, 5.636, 10.015], [5.989, 6.91, 9.927], [-2.005, 7.044, 9.974], [2.011, 7.01, 10.104], [-6.039, 7.036, 10.166], [-2.021, 2.875, 11.77], [-3.969, 4.495, 11.874], [-0.042, 4.427, 11.875], [0.021, 9.956, 11.902], [4.022, 4.243, 11.956], [2.135, 8.521, 12.193], [-1.932, 8.348, 12.196], [1.926, 2.823, 12.306], [-0.197, 6.052, 13.568], [-2.832, 5.941, 13.692], [5.244, 7.364, 13.916], [-0.152, 10.914, 13.988], [3.441, 5.025, 14.131], [3.018, 7.665, 14.54], [-0.274, 3.965, 14.864], [0.697, 7.632, 14.944], [1.946, 2.892, 15.058], [-6.417, 6.357, 15.124], [-2.53, 8.873, 15.217], [5.783, 5.626, 15.314], [-4.374, 4.145, 15.569], [-4.144, 6.672, 15.881], [-2.201, 2.741, 15.882], [1.653, 5.51, 15.915], [-0.314, 9.414, 16.03], [3.849, 3.933, 16.76], [-0.169, 1.082, 16.749], [-2.121, 5.276, 16.922], [1.835, 8.103, 16.969], [-6.148, 5.037, 17.182], [3.916, 6.521, 17.258], [-2.149, 7.832, 17.318], [-0.056, 3.646, 17.364], [2.181, 2.099, 17.87], [0.095, 6.391, 17.999], [6.144, 4.954, 17.967], [-3.867, 3.513, 18.012], [2.186, 4.814, 18.629], [-1.826, 1.93, 18.639], [-3.797, 6.2, 18.666], [0.176, 9.104, 18.736], [-3.752, 8.916, 19.231], [-7.719, 6.069, 19.18], [2.29, 7.429, 19.309], [-1.724, 4.587, 19.298], [0.545, 3.034, 19.936], [4.512, 5.902, 19.941], [-1.514, 7.342, 19.956], [-5.523, 4.486, 19.899], [-3.424, 2.877, 20.597], [0.588, 5.736, 20.58], [-5.398, 7.175, 20.523], [-1.391, 10.028, 20.556], [2.649, 4.154, 21.196], [-1.342, 1.288, 21.161], [0.647, 8.414, 21.223], [-3.356, 5.559, 21.199], [-1.095, 4.018, 21.887], [2.883, 6.861, 21.918], [-3.119, 8.327, 21.881], [-7.126, 5.454, 21.834], [-5.056, 3.847, 22.484], [-1.047, 6.705, 22.526], [0.978, 2.429, 22.457], [4.958, 5.29, 22.519], [1.01, 5.12, 23.164], [5.049, 7.977, 23.096], [-0.96, 9.408, 23.178], [-4.983, 6.545, 23.086], [-2.686, 4.97, 23.839], [1.23, 7.834, 23.859], [3.258, 3.577, 23.842], [-0.704, 0.722, 23.783]]}, "structure_relaxed_in_r2scan": {"lattice_angstrom": [[8.004, 5.714, 0.0], [-8.004, 5.714, 0.0], [0.101, -0.465, 40.615]], "species": ["V", "V", "V", "V", "Pt", "Pt", "Pt", "Pt", "Pt", "Pt", "Pt", "Pt", "V", "V", "V", "In", "P", "Pt", "Pt", "Pt", "P", "Pt", "P", "In", "In", "Pt", "P", "In", "Pt", "P", "P", "Ga", "P", "P", "Ga", "Ga", "Ga", "In", "In", "In", "In", "P", "P", "P", "P", "Ga", "P", "Ga", "P", "Ga", "P", "Ga", "P", "P", "In", "P", "In", "P", "In", "P", "In", "Ga", "P", "Ga", "P", "Ga", "P", "Ga", "P", "P", "In", "P", "In", "P", "In", "P", "In", "Ga", "P", "Ga", "P", "Ga", "P", "Ga", "P", "P", "In", "P", "In", "P", "In", "P", "In", "Ga", "P", "Ga", "P", "Ga", "P", "Ga", "P", "P", "P", "P", "P", "In", "In", "In", "In", "Ga", "Ga", "Ga", "Ga", "P", "P", "P", "P", "In", "P", "P", "P", "P", "In", "In", "In", "Pt", "In", "P", "Ga", "Ga", "Pt", "Ga", "P", "Pt", "P", "P", "Pt", "Ga", "Pt", "Pt", "Pt", "Pt", "V", "V", "V", "V", "Pt", "Pt", "Pt", "Pt", "Pt", "Pt", "Pt", "Pt", "V", "V", "V", "V", "Pt", "Pt", "Pt", "Pt", "Pt", "Pt", "Pt", "Pt", "V", "V", "V", "V", "Pt", "Pt", "Pt", "Pt", "Pt", "Pt", "Pt", "Pt", "V", "V", "V", "V", "Pt", "Pt", "Pt", "Pt", "Pt", "Pt", "Pt", "Pt"], "cartesian_positions_angstrom": [[-6.759, 5.214, -16.311], [-2.77, 8.189, -16.274], [-0.752, 3.856, -16.217], [3.25, 6.74, -16.164], [3.321, 9.406, -15.587], [1.356, 2.399, -15.554], [5.259, 5.063, -15.525], [-0.725, 6.532, -15.431], [5.367, 7.827, -14.92], [-4.425, 6.501, -14.954], [1.504, 5.094, -14.842], [-0.468, 9.237, -14.76], [1.671, 7.658, -14.334], [-2.595, 4.704, -14.182], [3.727, 3.409, -14.186], [7.392, 6.174, -14.148], [-2.4, 7.274, -13.993], [-0.474, 3.317, -13.694], [-6.172, 4.803, -13.576], [3.678, 6.168, -13.55], [-6.112, 7.201, -13.472], [-2.5, 8.394, -12.01], [-4.171, 4.517, -12.261], [-2.628, 2.347, -12.208], [0.903, 5.064, -12.236], [2.412, 8.306, -11.978], [4.004, 4.462, -11.959], [-0.053, 9.428, -11.903], [2.44, 2.776, -11.716], [-2.002, 7.06, -10.17], [2.09, 7.086, -10.03], [-4.025, 5.718, -10.087], [-6.056, 6.971, -10.039], [6.002, 6.968, -10.016], [0.036, 5.852, -9.863], [-0.017, 11.342, -9.976], [4.007, 5.694, -9.837], [-1.994, 8.508, -8.057], [1.979, 2.824, -8.043], [-2.006, 2.861, -8.033], [2.033, 8.62, -7.995], [-3.974, 4.445, -8.04], [0.002, 4.413, -7.995], [-0.018, 10.097, -7.959], [4.003, 4.333, -7.938], [-4.002, 5.714, -6.003], [2.001, 7.021, -6.003], [8.004, 5.714, -6.003], [-2.001, 7.021, -6.003], [0.0, 5.714, -6.003], [6.003, 7.021, -6.003], [4.002, 5.714, -6.003], [-6.003, 7.021, -6.003], [-4.002, 4.406, -4.002], [2.001, 8.57, -4.002], [0.0, 10.119, -4.002], [-2.001, 8.57, -4.002], [0.0, 4.406, -4.002], [-2.001, 2.857, -4.002], [4.002, 4.406, -4.002], [2.001, 2.857, -4.002], [-4.002, 5.714, -2.001], [2.001, 7.021, -2.001], [8.004, 5.714, -2.001], [-2.001, 7.021, -2.001], [0.0, 5.714, -2.001], [6.003, 7.021, -2.001], [4.002, 5.714, -2.001], [-6.003, 7.021, -2.001], [-4.002, 4.406, 0.0], [2.001, 8.57, 0.0], [0.0, 10.119, 0.0], [-2.001, 8.57, 0.0], [0.0, 4.406, 0.0], [-2.001, 2.857, 0.0], [4.002, 4.406, 0.0], [2.001, 2.857, 0.0], [-4.002, 5.714, 2.001], [2.001, 7.021, 2.001], [8.004, 5.714, 2.001], [-2.001, 7.021, 2.001], [0.0, 5.714, 2.001], [6.003, 7.021, 2.001], [4.002, 5.714, 2.001], [-6.003, 7.021, 2.001], [-4.002, 4.406, 4.002], [2.001, 8.57, 4.002], [0.0, 10.119, 4.002], [-2.001, 8.57, 4.002], [0.0, 4.406, 4.002], [-2.001, 2.857, 4.002], [4.002, 4.406, 4.002], [2.001, 2.857, 4.002], [-4.002, 5.714, 6.003], [2.001, 7.021, 6.003], [8.004, 5.714, 6.003], [-2.001, 7.021, 6.003], [0.0, 5.714, 6.003], [6.003, 7.021, 6.003], [4.002, 5.714, 6.003], [-6.003, 7.021, 6.003], [0.002, 4.397, 7.975], [-4.016, 4.41, 7.979], [0.029, 10.099, 7.979], [3.966, 4.384, 7.992], [-2.005, 8.602, 7.996], [-2.01, 2.859, 7.997], [2.019, 8.529, 8.054], [1.979, 2.811, 8.076], [-0.032, 5.741, 9.928], [-3.998, 5.771, 9.922], [0.023, 11.387, 9.969], [3.954, 5.639, 10.016], [5.988, 6.904, 9.924], [-2.009, 7.072, 9.989], [2.007, 7.016, 10.11], [-6.04, 7.035, 10.166], [-2.019, 2.858, 11.762], [-3.947, 4.491, 11.862], [-0.056, 4.426, 11.891], [0.026, 9.966, 11.912], [4.003, 4.259, 11.981], [2.155, 8.53, 12.2], [-1.94, 8.37, 12.229], [1.919, 2.822, 12.318], [-0.153, 6.027, 13.602], [-2.813, 5.927, 13.701], [5.271, 7.339, 13.907], [-0.125, 10.911, 14.002], [3.456, 5.065, 14.14], [3.034, 7.653, 14.558], [-0.264, 3.937, 14.888], [0.709, 7.633, 14.965], [1.944, 2.863, 15.092], [-6.392, 6.332, 15.095], [-2.52, 8.902, 15.16], [5.816, 5.636, 15.356], [-4.368, 4.124, 15.585], [-4.175, 6.637, 15.894], [-2.217, 2.752, 15.883], [1.683, 5.486, 15.937], [-0.309, 9.42, 16.042], [3.874, 3.924, 16.749], [-0.132, 1.072, 16.732], [-2.096, 5.284, 16.903], [1.844, 8.107, 16.949], [-6.159, 5.016, 17.197], [3.917, 6.501, 17.29], [-2.161, 7.846, 17.287], [-0.049, 3.626, 17.377], [2.17, 2.079, 17.912], [0.092, 6.382, 18.014], [6.158, 4.94, 17.992], [-3.868, 3.513, 18.028], [2.193, 4.786, 18.575], [-1.837, 1.913, 18.601], [-3.78, 6.196, 18.623], [0.195, 9.085, 18.702], [-3.746, 8.901, 19.222], [-7.709, 6.072, 19.185], [2.297, 7.419, 19.291], [-1.715, 4.586, 19.29], [0.532, 3.039, 19.955], [4.51, 5.895, 19.955], [-1.52, 7.342, 19.949], [-5.54, 4.476, 19.916], [-3.414, 2.87, 20.573], [0.583, 5.735, 20.562], [-5.395, 7.175, 20.516], [-1.391, 10.04, 20.558], [2.65, 4.17, 21.174], [-1.341, 1.289, 21.145], [0.654, 8.418, 21.19], [-3.36, 5.549, 21.172], [-1.111, 4.026, 21.884], [2.865, 6.878, 21.916], [-3.124, 8.35, 21.865], [-7.14, 5.476, 21.844], [-5.084, 3.874, 22.509], [-1.057, 6.726, 22.55], [0.955, 2.445, 22.462], [4.944, 5.298, 22.52], [0.998, 5.128, 23.127], [5.049, 7.986, 23.07], [-0.946, 9.424, 23.146], [-4.972, 6.57, 23.054], [-2.728, 4.972, 23.811], [1.222, 7.841, 23.849], [3.254, 3.591, 23.81], [-0.715, 0.737, 23.777]]}}, {"contact_face": "(001)", "contact_strains_percent": [-0.4, -1.2], "area_angstrom2": 91.5, "formula": "Ga24In29P52Pt71V27", "electron_barrier_eV": 0.96, "hole_barrier_eV": 0.77, "interface_energy_J_per_m2": 0.9, "rough_electron_barriers_at_the_semiconductors_upper_and_lower_faces_from_the_field_in_its_middle_eV": [0.81, 1.12], "k_mesh": [4, 2, 1], "largest_force_eV_per_angstrom": 0.075, "relaxation_settled": true, "thickest_mixed_layer_angstrom": 2.9, "contact_atoms": 98, "contact_atoms_over_3.6_angstrom_from_the_semiconductors": 62, "structure_from_the_learned_potential": {"lattice_angstrom": [[8.004, 0.0, 0.0], [0.0, 11.427, 0.0], [-1.818, -1.477, 41.984]], "species": ["V", "V", "V", "V", "V", "V", "V", "V", "V", "Pt", "Pt", "Pt", "Pt", "Pt", "Pt", "Pt", "Pt", "Pt", "In", "Pt", "Pt", "In", "Pt", "Pt", "Pt", "Pt", "P", "P", "Pt", "In", "In", "Pt", "In", "P", "Pt", "P", "Pt", "P", "P", "P", "Ga", "Ga", "Ga", "Ga", "P", "In", "In", "In", "P", "In", "P", "P", "P", "Ga", "P", "Ga", "P", "Ga", "P", "Ga", "P", "P", "In", "P", "In", "P", "In", "P", "In", "Ga", "P", "Ga", "P", "Ga", "P", "Ga", "P", "P", "In", "P", "In", "P", "In", "P", "In", "Ga", "P", "Ga", "P", "Ga", "P", "Ga", "P", "P", "In", "P", "In", "P", "In", "P", "In", "Ga", "P", "Ga", "P", "Ga", "P", "Ga", "P", "P", "P", "In", "P", "P", "In", "In", "In", "Ga", "Ga", "P", "Ga", "P", "Ga", "P", "P", "P", "P", "In", "In", "P", "P", "In", "In", "Pt", "Pt", "Pt", "Pt", "Pt", "Pt", "Pt", "Pt", "Pt", "Pt", "Pt", "Pt", "Pt", "Pt", "Pt", "Pt", "V", "V", "V", "V", "V", "V", "V", "V", "V", "Pt", "Pt", "Pt", "Pt", "Pt", "Pt", "Pt", "Pt", "Pt", "Pt", "Pt", "Pt", "Pt", "Pt", "Pt", "Pt", "Pt", "Pt", "V", "V", "V", "V", "V", "V", "V", "V", "V", "Pt", "Pt", "Pt", "Pt", "Pt", "Pt", "Pt", "Pt", "Pt", "Pt", "Pt", "Pt", "Pt", "Pt", "Pt", "Pt", "Pt", "Pt"], "cartesian_positions_angstrom": [[0.679, 9.539, -17.293], [7.786, 0.69, -17.257], [5.143, 8.288, -17.248], [1.612, 6.919, -17.208], [6.034, 5.73, -17.192], [6.913, 3.154, -17.159], [4.238, 10.786, -17.2], [2.472, 4.435, -17.083], [3.328, 1.886, -17.115], [1.936, 11.375, -15.869], [2.847, 8.893, -15.847], [6.574, 10.21, -15.858], [5.576, 1.25, -15.833], [7.529, 7.725, -15.81], [3.891, 6.373, -15.769], [4.74, 3.815, -15.744], [1.027, 2.504, -15.762], [0.164, 5.111, -15.666], [5.226, 8.322, -14.292], [3.263, 1.741, -14.231], [2.544, 4.579, -14.113], [1.712, 7.279, -13.972], [6.865, 2.883, -13.998], [3.768, 10.579, -13.814], [0.691, 0.729, -13.626], [7.853, 9.377, -13.588], [7.299, 5.082, -13.492], [4.506, 3.446, -13.362], [5.067, 5.793, -13.191], [6.061, 0.294, -13.245], [1.335, 2.929, -12.273], [3.599, 8.021, -12.076], [6.935, 7.63, -11.917], [0.846, 10.598, -11.957], [0.912, 5.643, -11.892], [3.017, 10.162, -11.733], [5.736, 3.683, -11.386], [2.48, 6.738, -10.498], [5.928, 1.492, -10.35], [1.935, 1.65, -10.053], [4.38, 5.368, -10.066], [3.856, 11.637, -9.983], [0.033, 11.644, -9.933], [7.427, 5.143, -9.983], [6.042, 7.05, -9.708], [2.063, 8.35, -8.286], [5.97, 2.744, -8.069], [2.024, 2.936, -7.931], [0.112, 10.155, -8.052], [6.03, 8.755, -7.897], [3.936, 10.181, -8.049], [4.054, 4.374, -7.918], [7.962, 4.309, -7.867], [8.004, 0.0, -6.003], [6.003, 7.021, -6.003], [8.004, 5.714, -6.003], [6.003, 1.308, -6.003], [4.002, 0.0, -6.003], [2.001, 7.021, -6.003], [4.002, 5.714, -6.003], [2.001, 1.308, -6.003], [8.004, 10.119, -4.002], [6.003, 8.57, -4.002], [8.004, 4.406, -4.002], [6.003, 2.857, -4.002], [4.002, 10.119, -4.002], [2.001, 8.57, -4.002], [4.002, 4.406, -4.002], [2.001, 2.857, -4.002], [8.004, 0.0, -2.001], [6.003, 7.021, -2.001], [8.004, 5.714, -2.001], [6.003, 1.308, -2.001], [4.002, 0.0, -2.001], [2.001, 7.021, -2.001], [4.002, 5.714, -2.001], [2.001, 1.308, -2.001], [8.004, 10.119, 0.0], [6.003, 8.57, 0.0], [8.004, 4.406, 0.0], [6.003, 2.857, 0.0], [4.002, 10.119, 0.0], [2.001, 8.57, 0.0], [4.002, 4.406, 0.0], [2.001, 2.857, 0.0], [8.004, 0.0, 2.001], [6.003, 7.021, 2.001], [8.004, 5.714, 2.001], [6.003, 1.308, 2.001], [4.002, 0.0, 2.001], [2.001, 7.021, 2.001], [4.002, 5.714, 2.001], [2.001, 1.308, 2.001], [8.004, 10.119, 4.002], [6.003, 8.57, 4.002], [8.004, 4.406, 4.002], [6.003, 2.857, 4.002], [4.002, 10.119, 4.002], [2.001, 8.57, 4.002], [4.002, 4.406, 4.002], [2.001, 2.857, 4.002], [8.004, 0.0, 6.003], [6.003, 7.021, 6.003], [8.004, 5.714, 6.003], [6.003, 1.308, 6.003], [4.002, 0.0, 6.003], [2.001, 7.021, 6.003], [4.002, 5.714, 6.003], [2.001, 1.308, 6.003], [7.954, 4.29, 7.886], [4.006, 4.387, 7.976], [1.971, 8.728, 7.892], [4.068, 10.107, 8.03], [7.96, 10.186, 8.034], [2.014, 2.86, 7.988], [6.034, 8.509, 8.09], [5.966, 2.759, 8.097], [7.974, 5.615, 9.783], [3.827, 5.842, 9.812], [1.798, 7.113, 9.765], [4.093, 11.407, 10.041], [2.135, 1.301, 9.965], [0.129, 11.399, 10.106], [5.94, 6.921, 10.105], [6.107, 1.26, 10.181], [0.839, 4.602, 11.856], [3.066, 5.19, 11.954], [1.09, 7.664, 12.135], [2.802, 2.268, 12.193], [0.234, 10.285, 12.27], [4.067, 10.693, 12.465], [5.863, 7.676, 12.627], [6.085, 2.101, 12.638], [6.165, 10.344, 13.28], [4.35, 4.04, 13.409], [7.655, 5.753, 13.426], [0.486, 3.002, 13.454], [3.404, 6.817, 13.498], [2.472, 9.421, 13.5], [1.398, 0.442, 13.565], [4.011, 11.33, 14.91], [7.11, 1.029, 15.005], [1.973, 4.884, 15.047], [1.094, 7.437, 15.058], [4.694, 8.703, 15.063], [2.852, 2.332, 15.039], [5.566, 6.161, 15.09], [6.398, 3.642, 15.107], [0.114, 9.929, 15.119], [1.522, 0.434, 16.332], [2.449, 9.326, 16.367], [0.647, 2.939, 16.378], [3.299, 6.792, 16.411], [7.764, 5.515, 16.417], [4.186, 4.275, 16.422], [6.878, 8.02, 16.485], [5.08, 1.775, 16.48], [5.996, 10.562, 16.492], [6.442, 3.616, 17.774], [2.848, 2.338, 17.727], [7.335, 1.075, 17.72], [5.522, 6.14, 17.771], [1.969, 4.873, 17.742], [4.631, 8.686, 17.745], [1.111, 7.424, 17.748], [3.736, 11.233, 17.65], [0.232, 9.964, 17.766], [4.195, 4.232, 19.285], [0.649, 2.974, 19.283], [5.083, 1.697, 19.253], [3.312, 6.777, 19.28], [7.768, 5.521, 19.28], [2.442, 9.332, 19.267], [6.872, 8.056, 19.255], [1.55, 0.442, 19.269], [5.971, 10.597, 19.247], [1.985, 4.867, 20.609], [6.428, 3.601, 20.612], [2.873, 2.336, 20.622], [1.093, 7.418, 20.602], [5.542, 6.134, 20.61], [0.199, 9.967, 20.593], [4.652, 8.688, 20.6], [7.315, 1.077, 20.608], [3.758, 11.236, 20.612], [4.21, 4.227, 21.991], [0.647, 2.974, 21.97], [5.102, 1.708, 21.972], [3.315, 6.768, 21.962], [7.76, 5.498, 21.972], [2.424, 9.321, 21.944], [6.873, 8.051, 21.95], [1.534, 0.443, 21.949], [5.99, 10.607, 21.952], [1.983, 4.864, 23.517], [6.436, 3.594, 23.567], [2.855, 2.331, 23.535], [1.094, 7.408, 23.456], [5.546, 6.134, 23.482], [0.218, 9.963, 23.447], [4.644, 8.694, 23.438], [7.344, 1.085, 23.514], [3.737, 11.228, 23.465]]}, "structure_relaxed_in_r2scan": {"lattice_angstrom": [[8.004, 0.0, 0.0], [0.0, 11.427, 0.0], [-1.814, -1.472, 41.951]], "species": ["V", "V", "V", "V", "V", "V", "V", "V", "V", "Pt", "Pt", "Pt", "Pt", "Pt", "Pt", "Pt", "Pt", "Pt", "In", "Pt", "Pt", "In", "Pt", "Pt", "Pt", "Pt", "P", "P", "Pt", "In", "In", "Pt", "In", "P", "Pt", "P", "Pt", "P", "P", "P", "Ga", "Ga", "Ga", "Ga", "P", "In", "In", "In", "P", "In", "P", "P", "P", "Ga", "P", "Ga", "P", "Ga", "P", "Ga", "P", "P", "In", "P", "In", "P", "In", "P", "In", "Ga", "P", "Ga", "P", "Ga", "P", "Ga", "P", "P", "In", "P", "In", "P", "In", "P", "In", "Ga", "P", "Ga", "P", "Ga", "P", "Ga", "P", "P", "In", "P", "In", "P", "In", "P", "In", "Ga", "P", "Ga", "P", "Ga", "P", "Ga", "P", "P", "P", "In", "P", "P", "In", "In", "In", "Ga", "Ga", "P", "Ga", "P", "Ga", "P", "P", "P", "P", "In", "In", "P", "P", "In", "In", "Pt", "Pt", "Pt", "Pt", "Pt", "Pt", "Pt", "Pt", "Pt", "Pt", "Pt", "Pt", "Pt", "Pt", "Pt", "Pt", "V", "V", "V", "V", "V", "V", "V", "V", "V", "Pt", "Pt", "Pt", "Pt", "Pt", "Pt", "Pt", "Pt", "Pt", "Pt", "Pt", "Pt", "Pt", "Pt", "Pt", "Pt", "Pt", "Pt", "V", "V", "V", "V", "V", "V", "V", "V", "V", "Pt", "Pt", "Pt", "Pt", "Pt", "Pt", "Pt", "Pt", "Pt", "Pt", "Pt", "Pt", "Pt", "Pt", "Pt", "Pt", "Pt", "Pt"], "cartesian_positions_angstrom": [[0.663, 9.532, -17.242], [7.784, 0.671, -17.226], [5.148, 8.272, -17.238], [1.604, 6.933, -17.199], [6.023, 5.705, -17.203], [6.912, 3.147, -17.13], [4.222, 10.794, -17.227], [2.478, 4.449, -17.08], [3.336, 1.888, -17.113], [1.982, 11.389, -15.857], [2.87, 8.901, -15.849], [6.488, 10.165, -15.829], [5.553, 1.224, -15.809], [7.479, 7.694, -15.805], [3.906, 6.36, -15.771], [4.735, 3.792, -15.753], [1.022, 2.492, -15.772], [0.172, 5.097, -15.678], [5.214, 8.281, -14.276], [3.231, 1.759, -14.234], [2.56, 4.587, -14.168], [1.695, 7.287, -14.008], [6.865, 2.926, -14.047], [3.81, 10.576, -13.856], [0.627, 0.707, -13.664], [7.848, 9.35, -13.596], [7.351, 5.107, -13.497], [4.519, 3.413, -13.367], [5.08, 5.741, -13.215], [6.039, 0.354, -13.199], [1.32, 2.924, -12.314], [3.552, 8.09, -12.106], [6.896, 7.602, -11.919], [0.821, 10.598, -11.976], [0.938, 5.657, -11.896], [3.01, 10.231, -11.782], [5.727, 3.674, -11.405], [2.507, 6.77, -10.506], [5.913, 1.49, -10.324], [1.918, 1.668, -10.077], [4.418, 5.404, -10.082], [3.837, 11.64, -9.979], [0.023, 11.649, -9.942], [7.431, 5.085, -10.001], [6.114, 7.029, -9.666], [2.053, 8.347, -8.285], [5.969, 2.747, -8.038], [2.038, 2.93, -7.934], [0.112, 10.159, -8.055], [6.022, 8.77, -7.888], [3.921, 10.177, -8.051], [4.061, 4.386, -7.934], [7.972, 4.302, -7.87], [8.004, 0.0, -6.003], [6.003, 7.021, -6.003], [8.004, 5.714, -6.003], [6.003, 1.308, -6.003], [4.002, 0.0, -6.003], [2.001, 7.021, -6.003], [4.002, 5.714, -6.003], [2.001, 1.308, -6.003], [8.004, 10.119, -4.002], [6.003, 8.57, -4.002], [8.004, 4.406, -4.002], [6.003, 2.857, -4.002], [4.002, 10.119, -4.002], [2.001, 8.57, -4.002], [4.002, 4.406, -4.002], [2.001, 2.857, -4.002], [8.004, 0.0, -2.001], [6.003, 7.021, -2.001], [8.004, 5.714, -2.001], [6.003, 1.308, -2.001], [4.002, 0.0, -2.001], [2.001, 7.021, -2.001], [4.002, 5.714, -2.001], [2.001, 1.308, -2.001], [8.004, 10.119, 0.0], [6.003, 8.57, 0.0], [8.004, 4.406, 0.0], [6.003, 2.857, 0.0], [4.002, 10.119, 0.0], [2.001, 8.57, 0.0], [4.002, 4.406, 0.0], [2.001, 2.857, 0.0], [8.004, 0.0, 2.001], [6.003, 7.021, 2.001], [8.004, 5.714, 2.001], [6.003, 1.308, 2.001], [4.002, 0.0, 2.001], [2.001, 7.021, 2.001], [4.002, 5.714, 2.001], [2.001, 1.308, 2.001], [8.004, 10.119, 4.002], [6.003, 8.57, 4.002], [8.004, 4.406, 4.002], [6.003, 2.857, 4.002], [4.002, 10.119, 4.002], [2.001, 8.57, 4.002], [4.002, 4.406, 4.002], [2.001, 2.857, 4.002], [8.004, 0.0, 6.003], [6.003, 7.021, 6.003], [8.004, 5.714, 6.003], [6.003, 1.308, 6.003], [4.002, 0.0, 6.003], [2.001, 7.021, 6.003], [4.002, 5.714, 6.003], [2.001, 1.308, 6.003], [7.954, 4.289, 7.886], [4.004, 4.39, 7.977], [1.962, 8.729, 7.887], [4.071, 10.099, 8.025], [7.953, 10.193, 8.045], [2.018, 2.858, 7.989], [6.038, 8.502, 8.094], [5.963, 2.763, 8.09], [7.969, 5.619, 9.784], [3.822, 5.851, 9.819], [1.792, 7.121, 9.766], [4.106, 11.419, 10.014], [2.142, 1.296, 9.971], [0.119, 11.417, 10.128], [5.934, 6.929, 10.126], [6.106, 1.29, 10.197], [0.842, 4.586, 11.834], [3.044, 5.142, 11.927], [1.072, 7.675, 12.134], [2.812, 2.252, 12.202], [0.22, 10.27, 12.303], [4.047, 10.693, 12.482], [5.89, 7.701, 12.651], [6.086, 2.065, 12.683], [6.141, 10.391, 13.325], [4.328, 4.034, 13.439], [7.684, 5.741, 13.46], [0.522, 3.008, 13.482], [3.395, 6.78, 13.497], [2.501, 9.363, 13.56], [1.416, 0.433, 13.572], [3.966, 11.293, 14.93], [7.168, 1.041, 15.032], [1.982, 4.875, 15.071], [1.115, 7.444, 15.068], [4.693, 8.656, 15.075], [2.838, 2.312, 15.056], [5.583, 6.143, 15.086], [6.38, 3.619, 15.103], [0.139, 9.934, 15.087], [1.513, 0.441, 16.334], [2.464, 9.305, 16.401], [0.659, 2.957, 16.406], [3.293, 6.786, 16.429], [7.747, 5.505, 16.405], [4.21, 4.27, 16.412], [6.876, 8.051, 16.47], [5.094, 1.73, 16.473], [5.993, 10.559, 16.465], [6.432, 3.608, 17.778], [2.868, 2.344, 17.743], [7.341, 1.07, 17.733], [5.527, 6.142, 17.774], [1.972, 4.87, 17.759], [4.64, 8.686, 17.763], [1.102, 7.419, 17.752], [3.73, 11.228, 17.657], [0.233, 9.964, 17.755], [4.196, 4.239, 19.283], [0.649, 2.966, 19.283], [5.086, 1.697, 19.244], [3.313, 6.783, 19.277], [7.766, 5.512, 19.277], [2.439, 9.33, 19.263], [6.878, 8.053, 19.242], [1.554, 0.438, 19.27], [5.973, 10.594, 19.244], [1.983, 4.87, 20.594], [6.43, 3.601, 20.596], [2.873, 2.335, 20.606], [1.091, 7.417, 20.595], [5.54, 6.138, 20.603], [0.199, 9.961, 20.584], [4.65, 8.69, 20.593], [7.317, 1.073, 20.602], [3.761, 11.236, 20.61], [4.208, 4.228, 21.977], [0.65, 2.974, 21.959], [5.103, 1.711, 21.962], [3.315, 6.771, 21.954], [7.761, 5.499, 21.961], [2.427, 9.323, 21.937], [6.872, 8.05, 21.934], [1.533, 0.443, 21.945], [5.993, 10.61, 21.942], [1.983, 4.871, 23.488], [6.443, 3.594, 23.541], [2.856, 2.332, 23.508], [1.092, 7.407, 23.432], [5.552, 6.132, 23.461], [0.202, 9.957, 23.429], [4.657, 8.698, 23.431], [7.337, 1.081, 23.491], [3.748, 11.227, 23.447]]}}, {"contact_face": "(001)", "contact_strains_percent": [5.5, 5.0], "area_angstrom2": 45.7, "formula": "Ga13In14P28Pt31V12", "electron_barrier_eV": 0.81, "hole_barrier_eV": 0.93, "interface_energy_J_per_m2": 0.37, "rough_electron_barriers_at_the_semiconductors_upper_and_lower_faces_from_the_field_in_its_middle_eV": [0.88, 0.73], "k_mesh": [4, 4, 1], "largest_force_eV_per_angstrom": 0.169, "relaxation_settled": true, "thickest_mixed_layer_angstrom": 1.8, "contact_atoms": 43, "contact_atoms_over_3.6_angstrom_from_the_semiconductors": 22, "structure_from_the_learned_potential": {"lattice_angstrom": [[4.002, 5.714, 0.0], [-4.002, 5.714, 0.0], [-0.005, -2.263, 41.302]], "species": ["V", "V", "V", "V", "Pt", "Pt", "Pt", "Pt", "Pt", "Ga", "P", "P", "Pt", "Pt", "Pt", "Pt", "In", "In", "P", "P", "P", "P", "Ga", "Ga", "In", "In", "P", "P", "Ga", "P", "Ga", "P", "P", "In", "P", "In", "Ga", "P", "Ga", "P", "P", "In", "P", "In", "Ga", "P", "Ga", "P", "P", "In", "P", "In", "Ga", "P", "Ga", "P", "P", "P", "In", "In", "Ga", "Ga", "P", "P", "P", "P", "In", "In", "Pt", "Pt", "Pt", "Pt", "Pt", "Pt", "V", "V", "V", "V", "Pt", "Pt", "Pt", "Pt", "Pt", "Pt", "Pt", "Pt", "V", "V", "V", "V", "Pt", "Pt", "Pt", "Pt", "Pt", "Pt", "Pt", "Pt"], "cartesian_positions_angstrom": [[2.006, 3.433, -17.944], [2.008, 6.557, -17.909], [-1.994, 6.563, -17.857], [-1.995, 3.803, -17.674], [-0.499, 10.608, -16.333], [0.51, 4.898, -16.334], [0.169, 7.864, -16.272], [-0.151, 2.153, -16.272], [-1.992, 6.087, -15.454], [-1.992, 8.788, -15.195], [2.012, 6.475, -15.395], [-1.993, 3.794, -15.25], [-0.233, 0.675, -13.74], [0.255, 6.394, -13.741], [0.069, 9.22, -13.713], [-0.052, 3.508, -13.713], [-1.99, 7.462, -12.601], [2.013, 7.992, -12.269], [0.848, 4.882, -12.111], [3.172, 4.879, -12.107], [-1.996, 6.886, -10.116], [2.009, 7.145, -9.894], [0.1, 5.71, -9.943], [-0.089, 11.42, -9.939], [-1.997, 8.484, -8.084], [2.005, 8.671, -7.926], [0.055, 4.394, -7.99], [-0.047, 10.106, -7.985], [4.002, 5.714, -6.003], [-2.001, 7.021, -6.003], [0.0, 5.714, -6.003], [2.001, 7.021, -6.003], [0.0, 10.119, -4.002], [2.001, 2.857, -4.002], [0.0, 4.406, -4.002], [-2.001, 2.857, -4.002], [4.002, 5.714, -2.001], [-2.001, 7.021, -2.001], [0.0, 5.714, -2.001], [2.001, 7.021, -2.001], [0.0, 10.119, 0.0], [2.001, 2.857, 0.0], [0.0, 4.406, 0.0], [-2.001, 2.857, 0.0], [4.002, 5.714, 2.001], [-2.001, 7.021, 2.001], [0.0, 5.714, 2.001], [2.001, 7.021, 2.001], [0.0, 10.119, 4.002], [2.001, 2.857, 4.002], [0.0, 4.406, 4.002], [-2.001, 2.857, 4.002], [4.002, 5.714, 6.003], [-2.001, 7.021, 6.003], [0.0, 5.714, 6.003], [2.001, 7.021, 6.003], [-0.004, 10.077, 7.942], [-0.004, 4.363, 7.942], [1.996, 8.553, 8.043], [-2.006, 8.553, 8.043], [-0.005, 11.456, 9.824], [-0.004, 5.742, 9.825], [-2.005, 6.99, 10.06], [1.997, 6.991, 10.061], [-0.003, 10.342, 11.927], [-0.001, 4.629, 11.928], [1.996, 7.166, 12.65], [-2.006, 7.162, 12.649], [1.998, 4.149, 12.85], [-2.004, 4.159, 12.85], [0.0, 5.729, 14.088], [-0.006, 11.443, 14.088], [-0.001, 8.532, 14.206], [-0.009, 2.818, 14.206], [2.001, 4.171, 15.584], [-2.002, 4.229, 15.584], [-2.002, 7.116, 15.605], [2.001, 7.132, 15.616], [0.003, 8.526, 16.862], [-0.01, 11.377, 16.789], [-0.008, 2.814, 16.862], [0.005, 5.663, 16.789], [1.999, 4.251, 18.203], [1.999, 7.088, 18.218], [-2.004, 4.255, 18.203], [-2.004, 7.086, 18.194], [0.01, 5.664, 19.536], [0.009, 8.52, 19.549], [-0.007, 11.385, 19.536], [-0.006, 2.816, 19.548], [2.003, 4.213, 20.856], [2.001, 7.098, 20.892], [-2.003, 4.246, 20.866], [-2.001, 7.085, 20.855], [0.038, 5.65, 22.301], [0.009, 8.515, 22.305], [-0.038, 11.365, 22.3], [-0.008, 2.802, 22.304]]}, "structure_relaxed_in_r2scan": {"lattice_angstrom": [[4.002, 5.714, 0.0], [-4.002, 5.714, 0.0], [0.003, -2.381, 41.346]], "species": ["V", "V", "V", "V", "Pt", "Pt", "Pt", "Pt", "Pt", "Ga", "P", "P", "Pt", "Pt", "Pt", "Pt", "In", "In", "P", "P", "P", "P", "Ga", "Ga", "In", "In", "P", "P", "Ga", "P", "Ga", "P", "P", "In", "P", "In", "Ga", "P", "Ga", "P", "P", "In", "P", "In", "Ga", "P", "Ga", "P", "P", "In", "P", "In", "Ga", "P", "Ga", "P", "P", "P", "In", "In", "Ga", "Ga", "P", "P", "P", "P", "In", "In", "Pt", "Pt", "Pt", "Pt", "Pt", "Pt", "V", "V", "V", "V", "Pt", "Pt", "Pt", "Pt", "Pt", "Pt", "Pt", "Pt", "V", "V", "V", "V", "Pt", "Pt", "Pt", "Pt", "Pt", "Pt", "Pt", "Pt"], "cartesian_positions_angstrom": [[1.999, 3.58, -17.957], [1.999, 6.614, -17.906], [-2.003, 6.755, -17.806], [-2.004, 3.704, -17.72], [-0.471, 10.68, -16.32], [0.467, 4.968, -16.32], [0.132, 7.934, -16.322], [-0.14, 2.224, -16.321], [-2.005, 6.309, -15.375], [-2.004, 8.95, -15.166], [1.999, 6.576, -15.484], [-2.005, 3.998, -15.357], [-0.309, 0.788, -13.686], [0.303, 6.501, -13.687], [0.154, 9.368, -13.775], [-0.16, 3.654, -13.775], [-2.004, 7.455, -12.623], [1.998, 8.107, -12.228], [0.845, 4.902, -12.112], [3.152, 4.902, -12.111], [-2.002, 6.871, -10.132], [2.0, 7.156, -9.886], [0.1, 5.702, -9.947], [-0.103, 11.415, -9.947], [-2.002, 8.473, -8.094], [2.0, 8.666, -7.914], [0.055, 4.388, -7.976], [-0.056, 10.102, -7.976], [4.002, 5.714, -6.003], [-2.001, 7.021, -6.003], [0.0, 5.714, -6.003], [2.001, 7.021, -6.003], [0.0, 10.119, -4.002], [2.001, 2.857, -4.002], [0.0, 4.406, -4.002], [-2.001, 2.857, -4.002], [4.002, 5.714, -2.001], [-2.001, 7.021, -2.001], [0.0, 5.714, -2.001], [2.001, 7.021, -2.001], [0.0, 10.119, 0.0], [2.001, 2.857, 0.0], [0.0, 4.406, 0.0], [-2.001, 2.857, 0.0], [4.002, 5.714, 2.001], [-2.001, 7.021, 2.001], [0.0, 5.714, 2.001], [2.001, 7.021, 2.001], [0.0, 10.119, 4.002], [2.001, 2.857, 4.002], [0.0, 4.406, 4.002], [-2.001, 2.857, 4.002], [4.002, 5.714, 6.003], [-2.001, 7.021, 6.003], [0.0, 5.714, 6.003], [2.001, 7.021, 6.003], [0.001, 10.074, 7.931], [-0.001, 4.36, 7.931], [2.001, 8.55, 8.051], [-2.001, 8.552, 8.052], [0.0, 11.456, 9.81], [0.001, 5.743, 9.81], [-2.001, 6.98, 10.042], [2.002, 6.98, 10.041], [0.003, 10.334, 11.901], [-0.001, 4.621, 11.901], [2.002, 7.151, 12.638], [-2.0, 7.164, 12.637], [2.002, 4.122, 12.886], [-2.0, 4.104, 12.883], [-0.004, 5.732, 14.057], [0.006, 11.446, 14.056], [-0.002, 8.571, 14.294], [0.004, 2.857, 14.294], [2.001, 4.085, 15.572], [-2.001, 4.134, 15.564], [-2.001, 7.11, 15.622], [2.001, 7.15, 15.629], [0.002, 8.505, 16.93], [0.004, 11.367, 16.786], [-0.0, 2.791, 16.93], [-0.003, 5.653, 16.786], [2.002, 4.233, 18.218], [2.002, 7.063, 18.215], [-2.0, 4.225, 18.228], [-2.0, 7.077, 18.217], [-0.001, 5.632, 19.571], [0.016, 8.521, 19.558], [0.002, 11.344, 19.571], [-0.015, 2.803, 19.559], [2.001, 4.219, 20.875], [2.001, 7.027, 20.889], [-2.001, 4.23, 20.905], [-2.0, 7.121, 20.902], [0.011, 5.622, 22.322], [0.069, 8.496, 22.355], [-0.01, 11.335, 22.322], [-0.068, 2.783, 22.355]]}}], "notes_on_the_results": {"notes": ["in all of its cells the two crystals have mixed, so the interface isn't abrupt: the barrier there is that of the mixed layer found, and not of the contact's own crystal and face, and the interface energy includes the heat of that reaction, as far as this thin cell and short search let it go", "the search could add or remove atoms at the chemical potentials given, as if from a reservoir, and the interface energy includes what that gained; had the two crystals been their only source, with pure elements left over or the alloy's proportions shifted, the same cells would give 1.23 J/m², or less if those elements reacted in turn"]}, "run_times": ["structure search with the learned potential PET-MAD, 8 runs (98 to 203 atoms): 480 to 1,817 s each on 16 vCPUs (AMD EPYC, Intel Xeon).", "r²SCAN relaxation in our DFT code, 4 runs (98 to 203 atoms): 192 to 793 s each on 16 vCPUs (AMD EPYC, Intel Xeon).", "r²SCAN single point in our DFT code (202 atoms): 322 s on 60 vCPUs (AMD EPYC).", "r²SCAN single point in our DFT code, 2 runs (190 to 203 atoms): 191 to 327 s each on 60 vCPUs (Intel Xeon).", "r²SCAN single point in our DFT code (98 atoms): 138 s on 16 vCPUs (Intel Xeon)."]}